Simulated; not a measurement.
{"material": "amorphous Sc₀.₇Si₀.₃O₁.₆₅ on InGaAs₂", "family": "amorphous insulators on silicon, germanium and other cubic channels", "design": {"channel": "InGaAs2", "host": "Sc", "guest": "Si", "share": 0.3, "nitrogen": 0}, "what": "one periodic stack of amorphous Sc₀.₇Si₀.₃O₁.₆₅ and InGaAs₂(001), with two interfaces", "formula": "Ga24In24Sc40As40O106Si17", "method": "A stack is periodic, with two abrupt interfaces on InGaAs₂(001), and has no native oxide, interlayer, hydrogen or fixed charge. Both of the channel's faces end in Ga and In. The insulator has just enough extra anions to take the electrons of the faces' cut bonds. The channel is an unstrained, ordered cell of eight atoms, and not a random alloy. The insulator was melted and quenched between the faces by the learned potential PET-MAD, with every mass set to 25 u, under restraints that keep the channel whole, its back bonds free of anions, the anions apart and the film unpolarised. Then r²SCAN relaxed it for up to about eight steps at one k-point, with the channel's inner planes held, and lined up the two sides by the potentials at their atoms. The insulator's edges are medians over 6 cells of the glass alone, which PET-MAD quenched and r²SCAN relaxed. They are from PBE0 with 1/ε∞ of exact exchange, in one snapshot of PET-MAD's zero-point and 300 K vibrations. The channel's edges are HSE06's at r²SCAN's lattice, with the valence edge raised as spin–orbit coupling raises r²SCAN's. The code is our DFT code, but for the channel's lattice and spin–orbit shift and the glass's ε∞, which are VASP's.", "check_against_measurements": {"summary": "This method failed its check, against internal photoemission from one group on 12 channels and photoemission from seven groups on silicon. Between channels, a change in the insulator's conduction edge over the channel's valence edge was 0.68 eV off (root mean square), where 0.5 was allowed and predicting no change gives 0.70. A change of insulator was 0.69 eV off for electrons, against 0.64, and 0.87 for holes, against 0.92. Without silica, both were about twice as far off as predicting no change. Against internal photoemission, the conduction edges of insulators other than silica lay 0.5 eV too low on silicon, on average, and 0.5 eV too high on germanium. Barriers for holes were 0.7 eV too high on average, and Al₂O₃'s and HfO₂'s on silicon 0.9 to 2.3 eV too high. Nine of the alloy channels weren't compared, SiGe among them. The channel's gap, which the barrier for electrons subtracts, is unchecked, as are the density, the permittivity and the bonds.", "properties": {}}, "caveats": ["The potential feels no long-range field, and it sets where the ions near the interface end up, and so the interface's dipole. Melting eight pairs again in r²SCAN moved their mean barriers by up to 0.7 eV, and the standard errors leave that out.", "A stack has a gap if r²SCAN gives it over 0.3 eV at its one k-point. The others are averaged in, and the mean is unsound if they are the majority.", "By our own rule, a cell is partly crystallised if its cations' strongest Bragg peak is over half a perfect crystal's. Glassy ones have 0.15 to 0.4 of it, and some lie between.", "The hybrid's gaps of these glasses can miss those of real films by about 2 eV either way. Silica's is 9.9 eV against a measured 8.9 (Afanas'ev and Stesmans, 2000)."], "this_stack": {"electron_barrier_ev": 3.152, "hole_barrier_ev": 3.168, "r2scan_gap_at_one_k_point_ev": 1.431}, "mean_of_all_stacks": {"electron_barrier_ev": 3.432, "hole_barrier_ev": 2.887, "percent_with_a_gap": 100.0}, "partly_crystallised": false, "strongest_bragg_peak_of_the_cations": 0.194, "mean_atom_of_the_channel_faces": {"bonds_to_insulator_anions": 2.312, "bonds_to_insulator_cations": 0.062, "bonds_along_the_face": 0.0, "share_with_under_four_bonds": 0.062}, "largest_force_left_ev_angstrom": 0.161, "quench_ps": 13.8, "structure_from_learned_potential": {"lattice_angstrom": [[11.782, 0.0, 0.0], [0.0, 11.782, 0.0], [0.0, 0.0, 31.591]], "sites_fractional": [["Ga", 0.9877, 0.0178, 0.4606], ["In", 0.213, 0.2151, 0.4666], ["Ga", 0.9783, 0.5027, 0.4635], ["In", 0.2743, 0.783, 0.4677], ["Ga", 0.4831, 0.0037, 0.4884], ["In", 0.7667, 0.2978, 0.4626], ["Ga", 0.5052, 0.522, 0.4536], ["In", 0.739, 0.8226, 0.4772], ["As", 0.1057, 0.3722, 0.4222], ["As", 0.3857, 0.1205, 0.4263], ["As", 0.1104, 0.8789, 0.4219], ["As", 0.3774, 0.6428, 0.4158], ["As", 0.6141, 0.3836, 0.4143], ["As", 0.8703, 0.1395, 0.4163], ["As", 0.5939, 0.8838, 0.4202], ["As", 0.8686, 0.6467, 0.4246], ["Ga", 0.9998, 0.2512, 0.3717], ["In", 0.2521, 0.0012, 0.3748], ["Ga", 0.997, 0.7475, 0.375], ["In", 0.2441, 0.4964, 0.3745], ["Ga", 0.4939, 0.2444, 0.374], ["In", 0.7412, 0.9949, 0.3734], ["Ga", 0.506, 0.7541, 0.3706], ["In", 0.7594, 0.5127, 0.3725], ["As", 0.1151, 0.125, 0.3263], ["As", 0.385, 0.375, 0.3263], ["As", 0.1151, 0.625, 0.3263], ["As", 0.385, 0.875, 0.3263], ["As", 0.6151, 0.125, 0.3263], ["As", 0.885, 0.375, 0.3263], ["As", 0.6151, 0.625, 0.3263], ["As", 0.885, 0.875, 0.3263], ["Ga", 0.0, 0.0, 0.2797], ["In", 0.25, 0.25, 0.2797], ["Ga", 0.0, 0.5, 0.2797], ["In", 0.25, 0.75, 0.2797], ["Ga", 0.5, 0.0, 0.2797], ["In", 0.75, 0.25, 0.2797], ["Ga", 0.5, 0.5, 0.2797], ["In", 0.75, 0.75, 0.2797], ["As", 0.1151, 0.375, 0.2331], ["As", 0.385, 0.125, 0.2331], ["As", 0.1151, 0.875, 0.2331], ["As", 0.385, 0.625, 0.2331], ["As", 0.6151, 0.375, 0.2331], ["As", 0.885, 0.125, 0.2331], ["As", 0.6151, 0.875, 0.2331], ["As", 0.885, 0.625, 0.2331], ["Ga", 0.0, 0.25, 0.1865], ["In", 0.25, 0.0, 0.1865], ["Ga", 0.0, 0.75, 0.1865], ["In", 0.25, 0.5, 0.1865], ["Ga", 0.5, 0.25, 0.1865], ["In", 0.75, 0.0, 0.1865], ["Ga", 0.5, 0.75, 0.1865], ["In", 0.75, 0.5, 0.1865], ["As", 0.1151, 0.125, 0.1399], ["As", 0.385, 0.375, 0.1399], ["As", 0.1151, 0.625, 0.1399], ["As", 0.385, 0.875, 0.1399], ["As", 0.6151, 0.125, 0.1399], ["As", 0.885, 0.375, 0.1399], ["As", 0.6151, 0.625, 0.1399], ["As", 0.885, 0.875, 0.1399], ["Ga", 0.0106, 0.9932, 0.0939], ["In", 0.251, 0.2472, 0.0915], ["Ga", 0.0019, 0.5035, 0.0914], ["In", 0.2552, 0.7442, 0.0917], ["Ga", 0.5133, 0.9923, 0.0938], ["In", 0.7568, 0.2401, 0.0908], ["Ga", 0.5028, 0.5019, 0.0915], ["In", 0.7695, 0.7302, 0.0912], ["As", 0.1224, 0.3817, 0.0427], ["As", 0.3875, 0.1086, 0.0492], ["As", 0.1328, 0.88, 0.0447], ["As", 0.3886, 0.6201, 0.0399], ["As", 0.6153, 0.3668, 0.044], ["As", 0.9014, 0.1101, 0.045], ["As", 0.6518, 0.8765, 0.0469], ["As", 0.8929, 0.6049, 0.038], ["Ga", 0.9995, 0.2576, 0.0003], ["In", 0.2822, 0.9827, 0.9921], ["Ga", 0.0267, 0.7434, 0.0002], ["In", 0.2631, 0.4786, 0.9858], ["Ga", 0.4795, 0.2457, 0.0037], ["In", 0.8246, 0.955, 0.9903], ["Ga", 0.4956, 0.7884, 0.0111], ["In", 0.7502, 0.4317, 0.9838], ["O", 0.9523, 0.0103, 0.657], ["Si", 0.1262, 0.4201, 0.5956], ["O", 0.4534, 0.5755, 0.5743], ["O", 0.2458, 0.1951, 0.5326], ["Sc", 0.7236, 0.8097, 0.8617], ["Sc", 0.225, 0.509, 0.8657], ["O", 0.9127, 0.5677, 0.6894], ["O", 0.1261, 0.8598, 0.8614], ["Sc", 0.8834, 0.117, 0.7198], ["O", 0.7393, 0.1071, 0.6825], ["O", 0.0585, 0.3314, 0.5642], ["O", 0.0869, 0.0532, 0.889], ["O", 0.6902, 0.9117, 0.8002], ["O", 0.3683, 0.3289, 0.977], ["Si", 0.1147, 0.6387, 0.5389], ["O", 0.7306, 0.2374, 0.5228], ["O", 0.4079, 0.5505, 0.8503], ["Si", 0.0779, 0.0711, 0.6609], ["O", 0.2393, 0.4286, 0.9206], ["O", 0.3602, 0.9097, 0.5045], ["O", 0.6498, 0.655, 0.8882], ["O", 0.8067, 0.946, 0.5806], ["Si", 0.1926, 0.286, 0.8135], ["Sc", 0.3041, 0.073, 0.7467], ["Sc", 0.241, 0.8214, 0.6731], ["O", 0.0731, 0.1207, 0.4905], ["Sc", 0.5968, 0.5014, 0.6152], ["O", 0.4888, 0.7837, 0.7888], ["Sc", 0.7169, 0.0669, 0.8273], ["O", 0.5583, 0.7987, 0.6324], ["O", 0.7577, 0.714, 0.8104], ["Sc", 0.8605, 0.4435, 0.6453], ["O", 0.604, 0.4983, 0.8178], ["Si", 0.2218, 0.7655, 0.8524], ["Si", 0.4714, 0.4888, 0.8099], ["O", 0.1643, 0.6671, 0.9743], ["Si", 0.5025, 0.2934, 0.7529], ["O", 0.5927, 0.5954, 0.5004], ["O", 0.0319, 0.8023, 0.7825], ["O", 0.8499, 0.7351, 0.8955], ["O", 0.2381, 0.6853, 0.8121], ["O", 0.598, 0.6828, 0.7065], ["O", 0.5703, 0.3326, 0.6218], ["Sc", 0.3711, 0.6517, 0.6266], ["O", 0.523, 0.1683, 0.9514], ["Sc", 0.5597, 0.0556, 0.7097], ["O", 0.8688, 0.4215, 0.4969], ["O", 0.632, 0.9734, 0.5056], ["O", 0.4608, 0.2781, 0.8843], ["O", 0.8877, 0.9582, 0.7395], ["O", 0.381, 0.683, 0.9377], ["O", 0.9181, 0.0608, 0.9353], ["O", 0.8613, 0.2938, 0.9743], ["Sc", 0.7573, 0.0607, 0.5341], ["O", 0.4524, 0.9019, 0.9738], ["O", 0.7762, 0.5757, 0.9517], ["Sc", 0.7867, 0.1794, 0.9318], ["O", 0.4682, 0.1365, 0.5259], ["O", 0.2496, 0.209, 0.7772], ["Si", 0.8514, 0.6021, 0.7339], ["Sc", 0.9066, 0.8475, 0.688], ["O", 0.0147, 0.7136, 0.5592], ["O", 0.8286, 0.7892, 0.6403], ["O", 0.8817, 0.9452, 0.4969], ["O", 0.303, 0.8106, 0.6127], ["O", 0.4764, 0.3636, 0.7103], ["O", 0.3972, 0.997, 0.6988], ["Sc", 0.9424, 0.8635, 0.5529], ["Sc", 0.0825, 0.1338, 0.5577], ["O", 0.608, 0.4312, 0.5516], ["O", 0.4182, 0.0404, 0.8794], ["Sc", 0.8772, 0.8544, 0.789], ["O", 0.0409, 0.4373, 0.6376], ["O", 0.4559, 0.347, 0.7976], ["O", 0.2372, 0.8266, 0.7417], ["O", 0.1872, 0.9892, 0.6667], ["Sc", 0.4046, 0.3382, 0.6486], ["Sc", 0.4101, 0.1667, 0.831], ["O", 0.402, 0.7551, 0.69], ["O", 0.0656, 0.7792, 0.6967], ["O", 0.2382, 0.3801, 0.623], ["Sc", 0.475, 0.9283, 0.829], ["O", 0.8215, 0.2769, 0.6283], ["Si", 0.2484, 0.7251, 0.9394], ["Sc", 0.975, 0.8995, 0.8978], ["Sc", 0.5748, 0.5169, 0.7126], ["Si", 0.7813, 0.6145, 0.9037], ["O", 0.6669, 0.3273, 0.9318], ["O", 0.9102, 0.1438, 0.5633], ["O", 0.8155, 0.3651, 0.8059], ["O", 0.0927, 0.9551, 0.5597], ["O", 0.2467, 0.2337, 0.858], ["O", 0.0828, 0.5789, 0.4947], ["O", 0.2251, 0.6417, 0.6576], ["Sc", 0.2522, 0.9867, 0.891], ["O", 0.5975, 0.8878, 0.7112], ["O", 0.5573, 0.082, 0.8172], ["O", 0.2324, 0.8627, 0.9397], ["Sc", 0.4792, 0.6947, 0.886], ["Sc", 0.9442, 0.3776, 0.8525], ["O", 0.1037, 0.1605, 0.6232], ["O", 0.0565, 0.1553, 0.7021], ["O", 0.4055, 0.2333, 0.5933], ["Sc", 0.8194, 0.0957, 0.6204], ["Si", 0.1148, 0.7612, 0.7464], ["O", 0.1212, 0.4197, 0.7181], ["O", 0.0621, 0.4971, 0.8476], ["O", 0.7935, 0.1535, 0.7793], ["Sc", 0.1427, 0.2985, 0.6758], ["O", 0.5203, 0.158, 0.6642], ["O", 0.2954, 0.2206, 0.6783], ["Si", 0.5366, 0.7888, 0.6823], ["O", 0.6427, 0.3016, 0.7511], ["Sc", 0.0953, 0.5654, 0.6845], ["O", 0.8313, 0.742, 0.7341], ["Sc", 0.0885, 0.4845, 0.7801], ["Si", 0.3572, 0.1502, 0.5568], ["Sc", 0.3032, 0.2606, 0.9225], ["O", 0.4254, 0.4588, 0.4993], ["O", 0.8436, 0.4703, 0.5829], ["O", 0.5666, 0.8638, 0.8825], ["O", 0.7885, 0.7476, 0.5338], ["O", 0.0849, 0.2171, 0.9518], ["Si", 0.7779, 0.2881, 0.7662], ["O", 0.9315, 0.2341, 0.8896], ["Si", 0.5097, 0.5182, 0.533], ["Sc", 0.7592, 0.5749, 0.5406], ["O", 0.3465, 0.823, 0.8624], ["Sc", 0.3613, 0.0881, 0.6479], ["O", 0.7033, 0.0192, 0.9481], ["O", 0.3421, 0.0137, 0.8022], ["O", 0.3253, 0.0364, 0.5837], ["Sc", 0.8808, 0.3189, 0.5571], ["O", 0.9522, 0.8456, 0.9627], ["O", 0.2782, 0.093, 0.9405], ["O", 0.6958, 0.454, 0.668], ["Sc", 0.3572, 0.7054, 0.7633], ["O", 0.1419, 0.6248, 0.7444], ["O", 0.4638, 0.1627, 0.7513], ["O", 0.7281, 0.5465, 0.7457], ["O", 0.4434, 0.5526, 0.7642], ["O", 0.9272, 0.5568, 0.7736], ["Sc", 0.6747, 0.2706, 0.6674], ["O", 0.2024, 0.6743, 0.8925], ["O", 0.8425, 0.2953, 0.7211], ["O", 0.1563, 0.5394, 0.5722], ["Sc", 0.2541, 0.8866, 0.561], ["Sc", 0.5823, 0.2477, 0.5657], ["O", 0.0559, 0.3031, 0.8081], ["O", 0.8282, 0.5135, 0.8721], ["Sc", 0.5392, 0.9943, 0.9298], ["O", 0.2206, 0.7285, 0.5286], ["O", 0.4665, 0.5238, 0.6559], ["Sc", 0.6478, 0.7739, 0.7625], ["O", 0.2386, 0.4188, 0.8091], ["Si", 0.0167, 0.1464, 0.9158], ["O", 0.6737, 0.1219, 0.588], ["O", 0.8558, 0.9337, 0.8521], ["Sc", 0.7113, 0.7953, 0.5996], ["Sc", 0.7609, 0.5375, 0.8124], ["O", 0.6858, 0.6286, 0.5911], ["Si", 0.5732, 0.2445, 0.9106], ["O", 0.6632, 0.1597, 0.8841]]}, "structure_after_r2scan": {"lattice_angstrom": [[11.782, 0.0, 0.0], [0.0, 11.782, 0.0], [0.0, 0.0, 31.591]], "sites_fractional": [["Ga", 0.9749, 0.0135, 0.465], ["In", 0.2011, 0.212, 0.4696], ["Ga", 0.975, 0.4969, 0.464], ["In", 0.2689, 0.7875, 0.4689], ["Ga", 0.4674, 0.012, 0.4921], ["In", 0.7606, 0.294, 0.4624], ["Ga", 0.4999, 0.5222, 0.4521], ["In", 0.7249, 0.8381, 0.4818], ["As", 0.1039, 0.3699, 0.4226], ["As", 0.3789, 0.1235, 0.429], ["As", 0.1022, 0.8785, 0.424], ["As", 0.3725, 0.6465, 0.4162], ["As", 0.6119, 0.3846, 0.4139], ["As", 0.8672, 0.1367, 0.4173], ["As", 0.5902, 0.8859, 0.42], ["As", 0.8667, 0.6463, 0.4272], ["Ga", 0.9979, 0.2494, 0.3721], ["In", 0.2488, 0.9992, 0.3763], ["Ga", 0.994, 0.7446, 0.3758], ["In", 0.2429, 0.4952, 0.3749], ["Ga", 0.4923, 0.2438, 0.3744], ["In", 0.7404, 0.9931, 0.3734], ["Ga", 0.5055, 0.753, 0.3708], ["In", 0.7603, 0.514, 0.3732], ["As", 0.1151, 0.125, 0.3263], ["As", 0.385, 0.375, 0.3263], ["As", 0.1151, 0.625, 0.3263], ["As", 0.385, 0.875, 0.3263], ["As", 0.6151, 0.125, 0.3263], ["As", 0.885, 0.375, 0.3263], ["As", 0.6151, 0.625, 0.3263], ["As", 0.885, 0.875, 0.3263], ["Ga", 0.0, 0.0, 0.2797], ["In", 0.25, 0.25, 0.2797], ["Ga", 0.0, 0.5, 0.2797], ["In", 0.25, 0.75, 0.2797], ["Ga", 0.5, 0.0, 0.2797], ["In", 0.75, 0.25, 0.2797], ["Ga", 0.5, 0.5, 0.2797], ["In", 0.75, 0.75, 0.2797], ["As", 0.1151, 0.375, 0.2331], ["As", 0.385, 0.125, 0.2331], ["As", 0.1151, 0.875, 0.2331], ["As", 0.385, 0.625, 0.2331], ["As", 0.6151, 0.375, 0.2331], ["As", 0.885, 0.125, 0.2331], ["As", 0.6151, 0.875, 0.2331], ["As", 0.885, 0.625, 0.2331], ["Ga", 0.0, 0.25, 0.1865], ["In", 0.25, 0.0, 0.1865], ["Ga", 0.0, 0.75, 0.1865], ["In", 0.25, 0.5, 0.1865], ["Ga", 0.5, 0.25, 0.1865], ["In", 0.75, 0.0, 0.1865], ["Ga", 0.5, 0.75, 0.1865], ["In", 0.75, 0.5, 0.1865], ["As", 0.1151, 0.125, 0.1399], ["As", 0.385, 0.375, 0.1399], ["As", 0.1151, 0.625, 0.1399], ["As", 0.385, 0.875, 0.1399], ["As", 0.6151, 0.125, 0.1399], ["As", 0.885, 0.375, 0.1399], ["As", 0.6151, 0.625, 0.1399], ["As", 0.885, 0.875, 0.1399], ["Ga", 0.0067, 0.9956, 0.0943], ["In", 0.2475, 0.2502, 0.0922], ["Ga", 0.9994, 0.5043, 0.0915], ["In", 0.2536, 0.745, 0.0921], ["Ga", 0.5116, 0.9936, 0.0941], ["In", 0.7538, 0.2425, 0.091], ["Ga", 0.5014, 0.502, 0.092], ["In", 0.7659, 0.7321, 0.0913], ["As", 0.1159, 0.381, 0.0439], ["As", 0.382, 0.1088, 0.0513], ["As", 0.1261, 0.8797, 0.0467], ["As", 0.3861, 0.6199, 0.0405], ["As", 0.6078, 0.3664, 0.0452], ["As", 0.8943, 0.1104, 0.0458], ["As", 0.6455, 0.8775, 0.0472], ["As", 0.887, 0.6046, 0.0387], ["Ga", 0.9891, 0.259, 0.0015], ["In", 0.2733, 0.9843, 0.9954], ["Ga", 0.0194, 0.7444, 0.0022], ["In", 0.2543, 0.4833, 0.9887], ["Ga", 0.4685, 0.2471, 0.0057], ["In", 0.8142, 0.9541, 0.9918], ["Ga", 0.4886, 0.7883, 0.0113], ["In", 0.7388, 0.4349, 0.9846], ["O", 0.9367, 0.0173, 0.6585], ["Si", 0.1091, 0.4321, 0.5999], ["O", 0.4276, 0.5733, 0.5715], ["O", 0.2288, 0.1934, 0.5364], ["Sc", 0.706, 0.8178, 0.8641], ["Sc", 0.208, 0.5123, 0.869], ["O", 0.8854, 0.5748, 0.6915], ["O", 0.1065, 0.8594, 0.8658], ["Sc", 0.8653, 0.1255, 0.7221], ["O", 0.7224, 0.1202, 0.6834], ["O", 0.047, 0.3469, 0.5672], ["O", 0.0734, 0.0573, 0.8904], ["O", 0.6641, 0.9159, 0.8052], ["O", 0.3556, 0.3295, 0.9797], ["Si", 0.1004, 0.6431, 0.5396], ["O", 0.711, 0.2439, 0.5231], ["O", 0.3876, 0.5567, 0.8525], ["Si", 0.0641, 0.0738, 0.6633], ["O", 0.2241, 0.435, 0.9246], ["O", 0.3473, 0.9133, 0.5082], ["O", 0.6357, 0.6642, 0.8918], ["O", 0.7768, 0.9673, 0.5851], ["Si", 0.1736, 0.2949, 0.8168], ["Sc", 0.2897, 0.0877, 0.7482], ["Sc", 0.2273, 0.818, 0.6748], ["O", 0.0636, 0.1148, 0.4941], ["Sc", 0.5627, 0.5154, 0.6161], ["O", 0.4705, 0.7836, 0.7951], ["Sc", 0.6984, 0.0726, 0.8307], ["O", 0.5549, 0.8421, 0.6397], ["O", 0.742, 0.7216, 0.8126], ["Sc", 0.8357, 0.4581, 0.6445], ["O", 0.5849, 0.5134, 0.822], ["Si", 0.2044, 0.7686, 0.8552], ["Si", 0.4537, 0.4996, 0.812], ["O", 0.1575, 0.6673, 0.9776], ["Si", 0.4895, 0.3043, 0.7563], ["O", 0.5758, 0.6054, 0.501], ["O", 0.0107, 0.8151, 0.7856], ["O", 0.8355, 0.7442, 0.8982], ["O", 0.2196, 0.691, 0.8143], ["O", 0.5793, 0.695, 0.7058], ["O", 0.5385, 0.3468, 0.6194], ["Sc", 0.3027, 0.6147, 0.6181], ["O", 0.5182, 0.1702, 0.955], ["Sc", 0.5449, 0.0696, 0.7122], ["O", 0.8713, 0.4064, 0.4958], ["O", 0.616, 0.984, 0.5091], ["O", 0.4439, 0.2791, 0.8887], ["O", 0.8632, 0.964, 0.7393], ["O", 0.3715, 0.6878, 0.9397], ["O", 0.9063, 0.0632, 0.9382], ["O", 0.8484, 0.2945, 0.9768], ["Sc", 0.7436, 0.0729, 0.5362], ["O", 0.4427, 0.9062, 0.9768], ["O", 0.7647, 0.5836, 0.9548], ["Sc", 0.772, 0.1792, 0.9346], ["O", 0.4517, 0.1422, 0.5315], ["O", 0.2329, 0.2169, 0.7817], ["Si", 0.8257, 0.6101, 0.736], ["Sc", 0.8875, 0.8537, 0.6874], ["O", 0.9965, 0.715, 0.5579], ["O", 0.8435, 0.8023, 0.6301], ["O", 0.8666, 0.9521, 0.5035], ["O", 0.2786, 0.7891, 0.6129], ["O", 0.4619, 0.3746, 0.7137], ["O", 0.3846, 0.0116, 0.7011], ["Sc", 0.9203, 0.8627, 0.5658], ["Sc", 0.0668, 0.1307, 0.5603], ["O", 0.5987, 0.4472, 0.553], ["O", 0.3984, 0.0442, 0.8813], ["Sc", 0.8553, 0.8636, 0.7899], ["O", 0.0206, 0.4487, 0.6405], ["O", 0.4389, 0.3586, 0.8004], ["O", 0.214, 0.8291, 0.7438], ["O", 0.1726, 0.9901, 0.6676], ["Sc", 0.3855, 0.3437, 0.6533], ["Sc", 0.3908, 0.1733, 0.8345], ["O", 0.3854, 0.7779, 0.6981], ["O", 0.0412, 0.7879, 0.6995], ["O", 0.2229, 0.4005, 0.6279], ["Sc", 0.4596, 0.9368, 0.8305], ["O", 0.8132, 0.2925, 0.631], ["Si", 0.2383, 0.7273, 0.9421], ["Sc", 0.957, 0.8992, 0.8996], ["Sc", 0.5522, 0.5295, 0.7129], ["Si", 0.7667, 0.6234, 0.9068], ["O", 0.6537, 0.334, 0.9334], ["O", 0.8959, 0.1563, 0.5648], ["O", 0.7964, 0.3701, 0.8107], ["O", 0.073, 0.9552, 0.5671], ["O", 0.228, 0.2472, 0.8618], ["O", 0.0759, 0.5638, 0.4999], ["O", 0.2009, 0.6441, 0.6663], ["Sc", 0.236, 0.9871, 0.895], ["O", 0.5775, 0.8999, 0.7202], ["O", 0.5391, 0.0931, 0.821], ["O", 0.2208, 0.864, 0.9435], ["Sc", 0.4633, 0.7014, 0.8865], ["Sc", 0.9254, 0.3822, 0.8566], ["O", 0.0883, 0.1666, 0.6263], ["O", 0.0433, 0.1553, 0.7054], ["O", 0.3748, 0.2304, 0.6002], ["Sc", 0.8089, 0.1113, 0.6224], ["Si", 0.0901, 0.7698, 0.749], ["O", 0.0957, 0.424, 0.7225], ["O", 0.0426, 0.5028, 0.8516], ["O", 0.7754, 0.1568, 0.7828], ["Sc", 0.1204, 0.3029, 0.6807], ["O", 0.5009, 0.1756, 0.6672], ["O", 0.2735, 0.2272, 0.684], ["Si", 0.5173, 0.8087, 0.6869], ["O", 0.6281, 0.3092, 0.7568], ["Sc", 0.0667, 0.5692, 0.69], ["O", 0.8091, 0.7502, 0.7345], ["Sc", 0.0648, 0.4924, 0.7843], ["Si", 0.3388, 0.1494, 0.5616], ["Sc", 0.2807, 0.2644, 0.9264], ["O", 0.4224, 0.451, 0.4972], ["O", 0.8276, 0.4835, 0.5817], ["O", 0.5479, 0.8692, 0.8848], ["O", 0.7636, 0.7628, 0.5401], ["O", 0.0724, 0.2231, 0.9517], ["Si", 0.7626, 0.2927, 0.7705], ["O", 0.9127, 0.2348, 0.8919], ["Si", 0.495, 0.522, 0.5313], ["Sc", 0.7332, 0.5913, 0.5456], ["O", 0.3274, 0.8297, 0.8651], ["Sc", 0.3415, 0.0975, 0.6503], ["O", 0.6926, 0.0147, 0.9487], ["O", 0.3293, 0.0206, 0.8023], ["O", 0.3098, 0.0319, 0.5872], ["Sc", 0.872, 0.332, 0.5565], ["O", 0.9443, 0.8466, 0.965], ["O", 0.2649, 0.0952, 0.9442], ["O", 0.6685, 0.4602, 0.6673], ["Sc", 0.3392, 0.7163, 0.7655], ["O", 0.1083, 0.6321, 0.7488], ["O", 0.4488, 0.1743, 0.754], ["O", 0.7005, 0.5588, 0.7481], ["O", 0.4271, 0.5631, 0.7662], ["O", 0.9, 0.5629, 0.7758], ["Sc", 0.6506, 0.2748, 0.66], ["O", 0.1905, 0.677, 0.8956], ["O", 0.8353, 0.3002, 0.7276], ["O", 0.1502, 0.5567, 0.5789], ["Sc", 0.2367, 0.8849, 0.564], ["Sc", 0.5646, 0.2618, 0.5636], ["O", 0.0364, 0.3087, 0.8125], ["O", 0.8116, 0.5223, 0.875], ["Sc", 0.526, 0.9978, 0.9316], ["O", 0.2058, 0.7313, 0.529], ["O", 0.4294, 0.5295, 0.6554], ["Sc", 0.6255, 0.7767, 0.7662], ["O", 0.2169, 0.4277, 0.8111], ["Si", 0.002, 0.1489, 0.9169], ["O", 0.6599, 0.1572, 0.5949], ["O", 0.8375, 0.9404, 0.8538], ["Sc", 0.6923, 0.8124, 0.6027], ["Sc", 0.7434, 0.544, 0.8154], ["O", 0.6619, 0.6434, 0.5973], ["Si", 0.5592, 0.2493, 0.9136], ["O", 0.6482, 0.1624, 0.8876]]}, "definitions": "The barrier for holes is the channel's valence edge less the insulator's, and that for electrons is the insulator's conduction edge less the channel's. By our own rule, the glass's valence edge passes over one filled level for every 20 anions, which in oxides usually puts it 0.2 to 0.7 eV under the highest, and with nitrogen can put it further. Its conduction edge passes over up to as many empty levels that are spread over fewer than ten atoms.", "run_times": ["r²SCAN and HSE06 on the channel's crystal in our DFT code (8 atoms): 279 s on 16 vCPUs (AMD EPYC).", "melt, quench and vibrations of the glass with PET-MAD, 6 runs (106 atoms): 912 to 1,011 s each on 4 vCPUs (Intel Xeon).", "r²SCAN relaxation of the glass in our DFT code, 6 runs (106 atoms): 208 to 504 s each on 16 vCPUs (AMD EPYC, Intel Xeon).", "levels of the glass in our DFT code, once with HSE06 and twice with dielectric-dependent PBE0, 6 runs (106 atoms): 251 to 939 s each on 16 vCPUs (AMD EPYC, Intel Xeon).", "melt and quench of the insulator on the channel with PET-MAD, 10 runs (251 atoms): 614 to 1,369 s each on 16 vCPUs (AMD EPYC, Intel Xeon).", "r²SCAN relaxation of the stack in our DFT code, 10 runs (251 atoms): 253 to 1,105 s each on 16 vCPUs (AMD EPYC, Intel Xeon)."]}